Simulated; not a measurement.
{"formula": "Sc3Pd2Si4", "space_group": "C2/m", "property": "Bader charges", "method": {"name": "r²SCAN, with Bader's analysis of the density", "program": "our DFT code", "known_error": "In our tests on over 100 crystals, our DFT code's and VASP's mean charges of an element differed by 0.01 e in the median, and by about 0.3 e at most, in perchlorates, where our DFT code's match a calculation with all the electrons."}, "notes": ["Sites are numbered by element in the order of the structure's list, and are given only where an element's atoms differ by 0.05 e or more.", "A Bader charge is not an oxidation state: in a salt it's usually smaller, and in an alloy it also counts how the atoms share the space.", "Our own script averages the atoms' charges, and gives any maximum of the density on a bond between two like atoms of a non-metal or metalloid to those atoms.", "Electrons between the atoms, as in an electride, count as an atom's unless the density has a maximum there."], "structure": {"cell": {"a": 10.244, "b": 4.008, "c": 7.79, "beta": 109.06}, "sites": [["Sc", "2a", 0, 0, 0], ["Sc", "4i", 0.3761, 0, 0.3049], ["Pd", "4i", 0.3178, 0, 0.6501], ["Si", "4i", 0.0756, 0, 0.4099], ["Si", "4i", 0.2816, 0, 0.9369]], "relaxed_in": "r²SCAN", "starting_structure": "a calculated one from the Open Quantum Materials Database"}, "values": {"mean_charges_e": {"Sc": 1.57, "Pd": -1.1, "Si": -0.63}, "charges_of_unlike_sites_e": {"Si1": -0.45, "Si2": -0.81}, "mean_basin_volumes_Å3": {"Sc": 11.2, "Pd": 20.3, "Si": 19.2}}, "ground_state": {"method": "r²SCAN", "program": "our DFT code", "energy_above_hull_meV_per_atom": 45, "magnetic_order": "none"}, "run_times": {"this_property": ["Our DFT code, r²SCAN single point with Bader charges (9 atoms, 576 k-points): 11 s on 16 vCPUs (AMD EPYC)."]}}